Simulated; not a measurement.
{"formula": "Ca2SnSe3", "space_group": "Immm", "property": "spin–orbit splittings at the band edges", "method": {"name": "r²SCAN with spin–orbit coupling", "program": "dft", "known_error": "In our tests on 11 semiconductors with no atom heavier than tellurium, r²SCAN's split-off energies were typically 5% under the measured ones (in Carrier and Wei, arXiv:cond-mat/0403409), while its gaps are usually too narrow, and its spin splittings have had only one test against measurement (Sakano et al., arXiv:1205.3005)."}, "notes": ["The bands, and so the gap, were made self-consistent with spin–orbit coupling, with no atom moved.", "The crystal has an inversion, which with time reversal keeps every level twofold, so no band's spins are split.", "Coordinates of k are in the reciprocal axes of the conventional cell.", "The remaining notes are on the crystal's structure and ground state.", "The gap in r²SCAN+rVV10 is typically 20 to 30% too narrow, by our tests."], "values": {"r²SCAN_gap_without_the_coupling_eV": 1.46, "r²SCAN_gap_with_the_coupling_eV": 1.41, "valence_top_at": "zone-boundary point k = (0, 0.5, 0.5)", "conduction_bottom_at": "zone-boundary point k = (0.5, 0.5, 0)", "valence_spin_splitting_meV": 0, "valence_spin_splitting_coefficient_α_eV_Å": 0, "conduction_spin_splitting_meV": 0, "conduction_spin_splitting_coefficient_α_eV_Å": 0}, "structure": {"cell": {"a": 4.2, "b": 5.942, "c": 12.692}, "sites": [["Ca", "4i", 0, 0, 0.3346], ["Sn", "2a", 0, 0, 0], ["Se", "2d", 0.5, 0, 0.5], ["Se", "4j", 0.5, 0, 0.1707]], "relaxed_in": "r²SCAN+rVV10", "starting_structure": "a calculated one from the Alexandria database"}, "ground_state": {"method": "r²SCAN+rVV10", "program": "dft", "energy_above_hull_meV_per_atom": 39, "magnetic_order": "none"}, "notes_on_the_results": {"notes": ["Without the coupling, neither edge is a threefold level that lies clear of the other bands, so no split-off energy is given."]}, "run_times": {"this_property": ["r²SCAN single point, 2 runs (6 atoms): 8 s (64 k-points) and 8 s (243 k-points) on 4 vCPUs (AMD EPYC).", "r²SCAN single point with band energies, 2 runs (6 atoms, 64 k-points): 6 s (bands at 29 k-points) and 10 s (bands at 80 k-points) on 4 vCPUs (AMD EPYC).", "r²SCAN+SOC single point with band energies (6 atoms, 64 k-points, with a search for the band edges over many further k-points): 10 s on 16 vCPUs (AMD EPYC).", "Together these used 4.8 vCPU-minutes."]}}